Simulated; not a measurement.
{"formula": "NiIn2S4", "space_group": "Imma", "property": "surface energy and band edges", "of": {"face": "(1 1 0)", "termination": "half a plane of In, with S at 1.14 Å beneath it as cut"}, "method": {"name": "r²SCAN on a slab, with HSE06 for the band edges that are marked so", "program": "dft", "known_error": "Magnets with a gap are untested, and on ten faces of other crystals ionisation energies were on average 0.8 eV too low in r²SCAN and 0.4 eV off in HSE06, and up to 1.7 and 1.1 too low."}, "notes": ["The slab was started in the crystal's magnetic order, and no other was tried at the face.", "The band edges are the crystal's own, and leave out the face's states in the gap.", "The moments are sizes, for each element's outermost atoms, however deep those lie. Each is within a sphere whose radius is about 0.4 of its atom's shortest bond, so a change in that bond at the face changes the value by that alone.", "The cut leaves half of one plane on each side, and a face that ends in a whole plane can have very different values.", "The cut breaks 7.2 In–S (2.49 to 2.60 Å) and 3.6 Ni–S (2.46 Å) bonds per nm², for the two new faces together.", "The slab's atoms weren't shaken in DFT, so any distortion that orders the orbitals at the face may have been missed. In our tests with a U on six faces whose ions have a choice of orbitals, shaking lowered two surface energies, by 12 and 23%.", "The slab is bare and stoichiometric. A learned potential (PET-OMat) chose its cut and starting positions, from which r²SCAN relaxed it, with its middle held. A reconstruction may have been missed.", "The remaining notes are on the crystal's structure and ground state.", "r²SCAN can choose the wrong magnetic order, or give one to a crystal that really has none."], "caution": "Some of these results are doubtful; see the notes after them.", "values": {"surface_energy_J_per_m2": 0.61, "ionisation_energy_eV": 5.4, "electron_affinity_eV": 4.16, "ionisation_energy_hse06_eV": 5.87, "electron_affinity_hse06_eV": 3.95, "gap_at_face_eV": 0.43, "empty_surface_states_below_conduction_bottom_eV": 0.81, "tensile_surface_stress_averaged_over_directions_N_per_m": 1.6, "outer_atoms_move_out_from_slab_middle_A": {"In": 0.26}, "moment_within_spheres_of_topmost_atoms_μB": {"Ni": 0.86}, "their_moment_within_spheres_in_the_crystal_μB": {"Ni": 1.43}}, "structure": {"cell": {"a": 7.426, "b": 7.523, "c": 10.489}, "sites": [["Ni", "4c", 0.25, 0.25, 0.25], ["In", "4a", 0, 0, 0], ["In", "4e", 0, 0.25, 0.6332], ["S", "8h", 0, 0.0349, 0.2458], ["S", "8i", 0.2407, 0.25, 0.018]], "relaxed_in": "r²SCAN", "starting_structure": "a calculated one from the Materials Project", "slab": {"atoms": 84, "thickness_A": 15.9, "surface_cell": {"a": 10.49, "b": 10.57, "gamma": 90.0}}}, "ground_state": {"method": "r²SCAN", "program": "dft", "energy_above_hull_meV_per_atom": 0, "magnetic_order": "antiferromagnetic"}, "notes_on_the_results": {"notes": ["Relaxing moves In atoms by up to 1.4 Å, so the values are of a face that has rearranged, and may no longer end as it was cut.", "The remaining notes are on the crystal's structure and ground state.", "Without a U, the gap in r²SCAN of a compound with moments on an open d shell can be several times too narrow."]}, "run_times": {"this_property": ["The learned potential PET-OMat, first guess at the structure, which DFT may not use (28 atoms): 13 s on 4 vCPUs (AMD EPYC).", "The learned potential PET-OMat, screening and relaxations of candidate slabs, 4 runs: from 80 s (at most 96 atoms, 1 face) to 8.0 min (at most 200 atoms, 5 faces) on 16 vCPUs (AMD EPYC), summing to 14 min.", "r²SCAN relaxation in a fixed cell, 11 runs (spin-polarised, cell with vacuum): from 54 s (56 atoms, 6 k-points, 5 steps) to 22 min (112 atoms, 15 k-points, 7 steps) on 16 vCPUs (Intel Xeon), summing to 69 min.", "r²SCAN single point, 22 runs (spin-polarised): from 11 s (28 atoms, 3×3×3 k-mesh) to 12 min (112 atoms, 6 k-points, cell with vacuum) on 16 vCPUs, summing to 60 min.", "r²SCAN single point, 2 runs (112 atoms, 32 k-points, spin-polarised, cell with vacuum): 9.9 to 10 min each on 32 vCPUs.", "r²SCAN single point with band energies, 3 runs (84 atoms, spin-polarised, cell with vacuum): from 6.9 min (9 k-points, bands at 12 k-points) to 13 min (40 k-points, bands at 17 k-points) on 16 vCPUs (Intel Xeon), summing to 31 min.", "r²SCAN single point with band energies (28 atoms, 18 k-points, bands at 1 k-point, spin-polarised): 16 s on 4 vCPUs (AMD EPYC).", "HSE06 single point with band energies (28 atoms, 18 k-points, bands at 4 k-points, spin-polarised): 60 s on 32 vCPUs (Intel Xeon).", "HSE06 single point, 4 runs (56 atoms, spin-polarised, cell with vacuum): from 9.9 min (4 k-points) to 32 min (6 k-points) on 16 vCPUs (Intel Xeon), summing to 81 min.", "Together these used 79 vCPU-hours.", "These runs were for 5 cuts of its faces together."]}}